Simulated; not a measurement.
{"fragment": "Al(C2H5)(EtCp)", "formula": "AlC9H14", "abbreviations": {"EtCp": "ethylcyclopentadienyl, C7H9"}, "face": "NiAl(100)", "about": "Part of a network of reactions for the thermal atomic layer deposition of NiAl on itself. The slab was cut from the crystal at rev-vdW-DF2's lattice (a = 2.881 Å), and is 8.6 Å thick, with its lowest 57% of atoms held and Al outermost. In rev-vdW-DF2 its surface energy is 26% above that of the lowest face that was tried, (110), at chemical potentials midway between those of the film's equilibria with its two neighbouring solids. In rev-vdW-DF2's tests of this slab with Cl, CO and an adatom, a finer k-mesh than the energies' moved an energy of adsorption by up to 0.02 eV (1.4%), a wider cell (where the site was the same) by 0.007 eV (0.4%), and more held layers by 0.03 eV (1.9%), where the percentages are of those energies' mean size.", "method": "Plane-wave PAW DFT. rev-vdW-DF2 made the structures and vibrations, from starts that learned potentials proposed, and r²SCAN+rVV10, optB88-vdW and RPBE are single points on those structures. optB88-vdW is close kin to rev-vdW-DF2, so their agreement shows little, and RPBE has no dispersion, so it binds large fragments too weakly. A star marks what is adsorbed. Each fragment is alone in its cell on a clean face, where a film that grows is crowded and rough. Energies are electronic, with no zero-point energy unless they say so. The slab is Al72Ni54, with its lowest 72 atoms held, in a cell of 1.49 nm² by 27.5 Å, with a dipole correction. Its k-mesh is 2×2 shifted for structures and 3×3 shifted for energies, which are extrapolated from a Gaussian smearing of 0.2 eV. Each energy had a search for lower electronic states. rev-vdW-DF2's also tested for a magnet, and the other methods have spin only where it found one. Free molecules and solids were relaxed in rev-vdW-DF2 too, in cells and meshes of their own, and each method has one cutoff for them and the slab. Atoms count as bonded within 1.22 times the sum of their covalent radii plus 0.1 Å, and hollows of different stacking aren't told apart. Wavenumbers are with the slab held still, so by the reduced mass the stretch of a bond to one of its atoms is too low, by up to about half where that atom is much the lighter.", "search": "The learned potential PET-MAD relaxed 112 starts, which were made by docking it at random sites. It then tried 96 changes to the lowest. Another learned potential relaxed 144 more starts. DFT relaxed 4 of the proposed structures.", "known_errors": ["Against 9 binding energies of H, O and small molecules on Ru, Rh and Ir, derived from measurements, the mean absolute error was 0.33 eV (29% of the mean size) in rev-vdW-DF2, 0.49 (43%) in r²SCAN+rVV10, 0.33 (29%) in optB88-vdW and 0.29 (25%) in RPBE. In rev-vdW-DF2, all of them were too strong. RPBE's error is mostly that of NH₃ and two alkanes, which it binds too weakly or not at all. In rev-vdW-DF2, 7 differences between them of over 0.2 eV (0.61 on average) were 25% off, and 100% had the right sign. So rev-vdW-DF2 missed our pass mark (0.2 eV and 25%, with differences under 50% off and 85% right in sign). Trends between faces are barely tested. No measured case had a halogen, a precursor or a large ligand, or was on Mo or a compound.", "In all 26 whole reactions that were checked against tabulated enthalpies (of metal halides, carbonyls and RuO₄), all four methods put the way from the gaseous precursor to the film too far uphill, by a mean 1.6 to 1.9 eV a molecule (47% to 57% of the mean size). Their spread doesn't show this error, and how it's shared among the steps is unknown.", "A random 75 early fragments were searched again, about three times as hard and from another seed. In rev-vdW-DF2 that found a state over 0.1 eV lower (3% of a mean formation energy) in 6 of them, by at most 0.8 eV. The larger ones among them had had about 50 to 65 starts on PET-MAD, where later ones have 112."], "first_starts_that_became_something_else_on_PET-MAD": {"Al(EtCp)* + C2H5*": 37, "Al(C2H5)* + (EtCp)*": 2}, "formation_energy_eV": {"reaction": "Al(solid) + 9 CH4(g) → Al(C2H5)(EtCp)* + 11 H2(g)", "rev-vdW-DF2": 6.06, "r²SCAN+rVV10": 7.15, "optB88-vdW": 5.78, "RPBE": 8.83, "range": "3.05 eV, 44% of their mean size (1.37 eV without RPBE)", "signs": "agree"}, "in_rev-vdW-DF2": {"bonded": "Al to 2 Al; C to 1 Al (×4)", "bonds_to_the_slab_Å": {"Al1–Al(s)": [2.73, 2.75], "C16–Al(s)": [2.06], "C17–Al(s)": [2.04], "C19–Al(s)": [2.04], "C21–Al(s)": [2.03]}, "own_bonds_Å": {"Al1–C2": 1.99, "C2–C5": 1.54, "C9–C13": 1.53, "C13–C16": 1.53, "C16–C17": 1.56, "C17–C19": 1.56, "C19–C21": 1.55, "Al1–C23": 2.04, "C16–C23": 1.54, "C21–C23": 1.53}, "bader_charge_e": -2.29, "bader_charges_e": {"Al1": 1.59, "C2": -0.65, "C5": 0.03, "C9": 0.01, "C13": 0.05, "C16": -0.55, "C17": -0.62, "C19": -0.61, "C21": -0.6, "C23": -0.62}, "work_function_eV": {"clean": 4.24, "with_it": 4.34}, "largest_move_of_a_slab_atom_Å": 0.13, "structure_Å": "Al1 0.00 0.00 2.32; C2 -1.07 -0.66 3.86; H3 -0.39 -1.08 4.62; H4 -1.73 -1.49 3.54; C5 -1.92 0.47 4.48; H6 -2.64 0.88 3.75; H7 -1.29 1.32 4.82; H8 -2.49 0.14 5.36; C9 3.01 -1.17 3.35; H10 2.71 -1.77 2.47; H11 2.12 -0.99 3.96; H12 3.70 -1.78 3.95; C13 3.67 0.15 2.93; H14 3.94 0.71 3.85; H15 4.64 -0.06 2.44; C16 2.84 1.08 2.05; C17 3.56 2.46 1.89; H18 4.26 2.63 2.73; C19 2.45 3.55 1.88; H20 2.57 4.23 2.75; C21 1.11 2.76 1.97; H22 0.33 3.32 2.50; C23 1.44 1.41 2.62; H24 1.53 1.54 3.72; Al(s) -1.50 0.50 0.07; Al(s) 0.49 -1.51 0.10; Al(s) 2.57 0.48 0.10; Al(s) 4.57 2.52 0.11; Al(s) 2.54 4.55 0.11; Al(s) 0.51 2.53 0.04"}, "doubts": ["Some of these results are doubtful; see the notes after them."], "notes_on_the_results": {"doubts": ["It has a ring that lies on the slab, and holds its Al by only one carbon, so it's well on the way to splitting.", "In DFT 3 of its 4 starts didn't stay whole, and the lowest of those became Al(C2H5)* + (EtCp)*, so this minimum may be a high and short-lived one, whose energy is no guide to how strongly the face binds it."]}, "run_times": ["a search for a fragment's poses with the learned potential PET-MAD (150 atoms): 3,214 s on 16 vCPUs (Intel Xeon).", "relaxations with a learned potential, and not DFT (150 atoms): 41 s on one shared H100.", "rev-vdW-DF2 relaxation of a slab, 5 runs (126 to 150 atoms): 69 to 1,331 s each on 16 vCPUs (AMD EPYC, Intel Xeon).", "rev-vdW-DF2 single point on a slab, with a search for lower electronic states, 3 runs (126 to 150 atoms): 41 to 1,167 s each on 16 vCPUs (AMD EPYC, Intel Xeon).", "r²SCAN+rVV10 single point on a slab, with a search for lower electronic states, 2 runs (126 to 150 atoms): 311 to 366 s each on 16 vCPUs (AMD EPYC, Intel Xeon).", "optB88-vdW single point on a slab, with a search for lower electronic states, 2 runs (126 to 150 atoms): 171 to 259 s each on 16 vCPUs (Intel Xeon).", "RPBE single point on a slab, with a search for lower electronic states, 2 runs (126 to 150 atoms): 196 to 236 s each on 16 vCPUs (Intel Xeon).", "rev-vdW-DF2 force constants of an adsorbate by finite differences in the DFT code, 4 runs (150 atoms): 961 to 4,013 s each on 16 vCPUs (AMD EPYC, Intel Xeon)."]}